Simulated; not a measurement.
{"formula": "ScCrAsO6", "space_group": "P4_2nm", "property": "piezoelectric response", "method": {"name": "r²SCAN+U (U = 1 eV on Cr), from the Berry phases and stresses of strained cells, the Born charges and the vibrations at Γ, at 0 K", "program": "dft", "known_error": "In our tests of r²SCAN on three crystals like wurtzite, d₃₃ was 2 to 20% from the measured one, and a soft crystal's coefficients, or those whose electrons' and atoms' parts largely cancel, can be much further off; none of those tests was on a magnet."}, "notes": ["The remaining notes are on the crystal's structure and ground state.", "r²SCAN+U can choose the wrong magnetic order, or give one to a crystal that really has none."], "structure": {"cell": {"a": 4.52, "c": 8.909}, "sites": [["Sc", "2a", 0, 0, 0], ["Cr", "2a", 0, 0, 0.3289], ["As", "2a", 0, 0, 0.6628], ["O", "4c", 0.1802, 0.1802, 0.5027], ["O", "4c", 0.2007, 0.2007, 0.8146], ["O", "4c", 0.2135, 0.2135, 0.1725]], "relaxed_in": "r²SCAN+U (U = 1 eV on Cr)", "starting_structure": "a calculated one from the Alexandria database"}, "values": {"largest_longitudinal_e_C_per_m2": null, "largest_longitudinal_d_pC_per_N": null, "largest_shear_d_pC_per_N": null, "size_of_hydrostatic_d_pC_per_N": null, "largest_longitudinal_g_mV_m_per_N": null, "largest_thickness_coupling_k2_percent": null, "largest_shear_thickness_coupling_k2_percent": null, "largest_clamped_film_e31f_C_per_m2": null, "largest_harvesting_figure_GPa": null, "e_C_per_m2": null, "d_pC_per_N": null}, "ground_state": {"method": "r²SCAN+U", "program": "dft", "energy_above_hull_meV_per_atom": 135, "magnetic_order": "ferromagnetic"}, "notes_on_the_results": {"notes": ["No reliable coefficients were found. A vibration at Γ is imaginary, at 140i cm⁻¹, so in r²SCAN+U the crystal would distort, unless zero-point motion or heat holds it. The response to a strain is given only at a minimum. That vibration's kinetic energy is 68% O and 23% As. Moving the atoms along the vibration at 140i cm⁻¹ would lower the space group to Cm or Pc, or further, depending on how its components are combined.", "The remaining notes are on the crystal's structure and ground state.", "In our tests on oxides of tetravalent or pentavalent Cr, so narrow a gap in r²SCAN with a U was typically a quarter of HSE06's. So it may be several times too narrow, though the only one that we could set against measurement was too wide."]}, "run_times": {"this_property": ["r²SCAN+U finite-difference Γ-point phonons with their ground state (18 atoms, 192 k-points, spin-polarised): 12 min on 16 vCPUs (Intel Xeon).", "r²SCAN+U single point with Berry-phase polarisation, 22 runs (18 atoms, 320 k-points, spin-polarised): 14 s to 1.9 min each on 16 vCPUs, summing to 22 min.", "HSE06 single point (18 atoms, 75 k-points, spin-polarised): 78 s on 16 vCPUs (AMD EPYC).", "HSE06 DFPT permittivity and Born charges with their ground state (18 atoms, 75 k-points, further k-points of its own for the field's response, spin-polarised): 8.1 min on 32 vCPUs (Intel Xeon).", "Together these used 14 vCPU-hours."]}}